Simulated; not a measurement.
{"fragment": "Si2H6", "formula": "Si2H6", "covered_by": "acac*, 4 in the cell, or 2.3 a nm²", "abbreviations": {"acac": "acetylacetonate, C5H7O2"}, "face": "Mo(110)", "about": "Part of a network of reactions for the thermal atomic layer deposition of Mo on itself. The slab was cut from the crystal at rev-vdW-DF2's lattice (a = 3.149 Å), and is 6.7 Å thick, with its lowest 50% of atoms held. In rev-vdW-DF2's tests of this slab with Cl, CO and an adatom, a finer k-mesh than the energies' moved an energy of adsorption by up to 0.03 eV (1.5%), a wider cell (where the site was the same) by 0.02 eV (0.8%), and more held layers by 0.02 eV (0.9%), where the percentages are of those energies' mean size. ", "method": "Plane-wave PAW DFT in our DFT code. rev-vdW-DF2 made the structures and vibrations, from starts that learned potentials proposed, and r²SCAN+rVV10, optB88-vdW and RPBE are single points on those structures. optB88-vdW is close kin to rev-vdW-DF2, so their agreement shows little. RPBE has no dispersion, so it binds large fragments too weakly, to the slab and to each other. A star marks what is adsorbed. Energies are electronic, with no zero-point energy unless they say so. PET-MAD ran with D3 dispersion. The slab is Mo100, with its lowest 50 atoms held, in a cell of 1.75 nm² by 25 Å, with a dipole correction. Its k-mesh is 2×2 shifted for structures and 3×3 for energies, which are extrapolated from a Gaussian smearing of 0.2 eV. Each energy had a search for lower electronic states. rev-vdW-DF2's also tested for a magnet, and the other methods have spin only where it found one. In a bond or a structure the slab's atoms are marked (s) and the layer's (l), and z is from the slab's highest atom under the layer alone. Atoms count as bonded within 1.22 times the sum of their covalent radii plus 0.1 Å, and hollows of different stacking aren't told apart. Wavenumbers are with the slab held still, so by the reduced mass the stretch of a bond to one of its atoms is too low, by up to about half where that atom is much the lighter. The layer is held still too, so the stretch of a heavy atom's bond to one of its light atoms can be several times too low. The layer's copies are spectators, and whatever the equation names is added to them. Every structure has that same count, which stay whole on the slab but are arranged anew, and its energy is taken against the layer alone, as its own search arranged it, which needn't be the lowest way. What is added can squeeze the spectators into the rest of a small cell, which can cost more than on a wide face at this coverage. Only a metal atom that is added, bare or in a complex, may bond to spectators, and not if one of its ligands is their like. Any other bond to one counts as another species, and so as another step. Whether such a layer would form, or last at a process's temperature, isn't tested here.", "the_layer_alone_in_rev-vdW-DF2": {"copies_by_their_bonds": {"C to 1 Mo (×2); C to 2 Mo; O to 2 Mo (×2)": 3, "C to 2 Mo (×3); O to 2 Mo; O to 3 Mo": 1}}, "known_errors": ["Against 9 binding energies of H, O and small molecules on Ru, Rh and Ir, derived from measurements, the mean absolute error was 0.33 eV (29% of the mean size) in rev-vdW-DF2, 0.49 (43%) in r²SCAN+rVV10, 0.33 (29%) in optB88-vdW and 0.29 (25%) in RPBE. In rev-vdW-DF2, all of them were too strong. RPBE's error is mostly that of NH₃ and two alkanes, which it binds too weakly or not at all. In rev-vdW-DF2, 7 differences between them of over 0.2 eV (0.61 on average) were 25% off, and 100% had the right sign. So rev-vdW-DF2 missed our pass mark (0.2 eV and 25%, with differences under 50% off and 85% right in sign). Trends between faces are barely tested. No measured case had a halogen, a precursor or a large ligand, or was on Mo or a compound.", "That check is of clean faces. Among spectators only two values were checked, water's binding among O on Ru and CO's barrier to burning among O on Rh (with 0.44 of a layer, against the measured 0.5), and the mean absolute error was 0.18 eV (20% of the mean size) in rev-vdW-DF2, 0.33 (37%) in r²SCAN+rVV10, 0.18 (21%) in optB88-vdW and 0.27 (30%) in RPBE. These are too few for a pass.", "A lower arrangement may exist. A fragment that is no step's reactant has seldom had such a start.", "Of 161 random states and tops on covered faces, a search twice as long from another seed found one lower by over 0.1 eV for 29 (18%), by 1.12 eV at most, and only a higher one for 25. It found one for 1 of the 2 that had none.", "In 14 random cases with no spin in the narrower cells, VASP's r²SCAN+rVV10 gave the saddles' heights over their two ends within 0.008 eV of this program's on average (1.0% of their mean size), and 0.04 eV at worst."], "search": "The learned potential PET-MAD relaxed 56 starts, and then 32 changes to the lowest. The starts brought the free molecule down onto the layer or into a hole in it, so a lower form may lie behind a barrier. Some were set aside, as it broke up (40 starts); it bonded to a spectator (1 start). Another learned potential relaxed the lowest again. DFT relaxed 4 of the proposed structures.", "reaction": "Si2H6(g) → Si2H6*", "its_energy_eV": {"covered": {"rev-vdW-DF2": -1.63, "r²SCAN+rVV10": -2.02, "optB88-vdW": -1.34, "RPBE": -0.14, "range": "1.88 eV, 147% of their mean size (0.68 eV without RPBE)", "signs": "agree"}}, "entrance": "PET-MAD pressed the molecule through the layer onto the slab and lifted it off in several ways, and DFT relaxed only the highest point of the lowest one or two, with the height of its centre held and springs that keep its bonds from stretching far, which can raise it. A point whose layer then moved by over 0.8 Å is passed over, so the easiest way in may be lower. It lay 6.0 Å from the slab, and at -0.08 eV against the free molecule in rev-vdW-DF2. So no clear barrier over the gas was seen, but the potential may hide one further in. The layer moved by up to 0.4 Å in that relaxation, so a point further in may lie higher.", "in_rev-vdW-DF2": {"bonded": "Si to 4 Mo; H to 1 Mo (×3); Si to 1 Mo", "bonds_to_the_slab_Å": {"Si1–Mo(s)": [2.54, 2.55, 2.94, 3.08], "H3–Mo(s)": [1.83], "H4–Mo(s)": [1.84], "Si5–Mo(s)": [2.71], "H7–Mo(s)": [1.88]}, "own_bonds_Å": {"Si1–H2": 1.51, "Si1–H3": 1.76, "Si1–H4": 1.71, "Si1–Si5": 2.36, "Si5–H6": 1.49, "Si5–H7": 1.65, "Si5–H8": 1.5}, "bader_charge_e": -0.69, "bader_charges_e": {"Si1": 1.23, "H2": -0.62, "H3": -0.5, "H4": -0.52, "Si5": 1.59, "H6": -0.63, "H7": -0.59, "H8": -0.65}, "work_function_eV": {"the_layer_alone": 3.74, "with_it": 3.68}, "wavenumbers_cm-1": "80 97 145 206 277 284 374 409 442 475 508 592 632 693 888 950 1152 1172 1407 1480 1505 2034 2120 2142", "to_the_nearest_spectators_Å": ["H7–O(l) 2.38", "H3–H(l) 3.25", "Si5–O(l) 3.32"], "structure_Å": "Si1 0.00 0.00 1.89; H2 -0.76 0.54 3.08; H3 -0.95 -1.48 1.77; H4 0.83 1.48 1.69; Si5 1.80 -1.30 2.68; H6 2.86 -0.62 3.49; H7 2.74 -1.95 1.48; H8 1.32 -2.51 3.42; Mo(s) -0.94 -1.34 -0.06; Mo(s) -1.88 1.30 -0.17; Mo(s) 1.78 -1.34 -0.03; Mo(s) 0.86 1.26 -0.14; O(l) 4.10 -3.90 1.65; H(l) -1.73 -4.34 3.09; O(l) 4.51 0.24 1.54"}, "notes": ["On the clean face it relaxed to SiH3SiH2* + H*.", "Some of the clean face's values are from a cell of another width."], "doubts": ["Some of these results are doubtful; see the notes after them."], "notes_on_the_results": {"doubts": ["On PET-MAD 41 of 56 starts of Si2H6* broke up, so it may split where it reaches the slab, as most of those starts put it in a ready hole in the layer. Its state is only the lowest that stayed whole."]}, "run_times": ["a search for a fragment's layers with the learned potential PET-MAD (212 atoms): 4,289 s on 16 vCPUs (AMD EPYC).", "anneals by molecular dynamics, and relaxations with a learned potential, and not DFT (156 atoms): 136 s on one shared H100.", "relaxations with a learned potential, and not DFT, 2 runs (156 to 164 atoms): 2 to 3 s each on one shared H100.", "rev-vdW-DF2 relaxation of a slab in our DFT code, 8 runs (156 to 164 atoms): 285 to 811 s each on 16 vCPUs (AMD EPYC).", "a run of our DFT code that needed more memory, 5 runs (156 to 164 atoms): 165 to 425 s each on 16 vCPUs (AMD EPYC, Intel Xeon).", "rev-vdW-DF2 single point on a slab in our DFT code, with a search for lower electronic states, 5 runs (156 to 164 atoms): 264 to 485 s each on 32 vCPUs (AMD EPYC, Intel Xeon).", "a search for a fragment's poses with the learned potential PET-MAD (108 atoms): 342 s on 16 vCPUs (Intel Xeon).", "a search for a fragment's poses among spectators with the learned potential PET-MAD (164 atoms): 1,414 s on 16 vCPUs (Intel Xeon).", "r²SCAN+rVV10 single point on a slab in our DFT code, with a search for lower electronic states, 4 runs (156 to 164 atoms): 327 to 2,027 s each on 16 vCPUs (AMD EPYC, Intel Xeon).", "optB88-vdW single point on a slab in our DFT code, with a search for lower electronic states, 4 runs (156 to 164 atoms): 179 to 1,058 s each on 16 vCPUs (AMD EPYC, Intel Xeon).", "RPBE single point on a slab in our DFT code, with a search for lower electronic states, 4 runs (156 to 164 atoms): 126 to 579 s each on 16 vCPUs (AMD EPYC, Intel Xeon).", "rev-vdW-DF2 single point on a slab in our DFT code, with a search for lower electronic states, 2 runs (156 atoms): 78 to 186 s each on 16 vCPUs (AMD EPYC, Intel Xeon).", "rev-vdW-DF2 force constants of an adsorbate by finite differences in our DFT code, 2 runs (164 atoms): 1,701 to 1,976 s each on 16 vCPUs (Intel Xeon).", "rev-vdW-DF2 relaxation with a molecule's height held in our DFT code, with the learned potential PET-MAD choosing the steps, 2 runs (164 atoms): 452 to 939 s each on 16 vCPUs (AMD EPYC, Intel Xeon)."]}